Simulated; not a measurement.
{"series": "added S (1/2 for each (1×1) cell), on bare fcc (100) faces of the class: metal", "what_changes": "the material, and with it the slab's cell and thickness", "about": "These values are gathered from the members' own records, and the series may have further members that aren't given here. A pair of members is compared in the methods that have both. The methods disagree on it if two put it in opposite orders, each by more than any stated margin, and it's otherwise too close to tell if one is within that margin. Signs are counted likewise. A percentage is null where the mean size is within the margin. Agreement between methods doesn't show that they're right.", "quantities": [{"quantity": "the mean energy of 1/2 S₂(g) → S(surface), in eV", "methods_and_checks": [{"for": ["bare Ag(100), at 6.0 per nm²", "bare Al(100), at 6.3 per nm²", "bare Au(100), at 5.9 per nm²", "bare Cu(100), at 7.9 per nm²", "bare Ir(100), at 6.8 per nm²", "bare Rh(100), at 7.0 per nm²"], "about": "r²SCAN+rVV10, on the lowest structures that a search on learned potentials and DFT's relaxations found. A mean or a change counts from the starting surface. RPBE and rev-vdW-DF2 are single points on the r²SCAN+rVV10 structures and lattice, and of those only rev-vdW-DF2 has dispersion. The cell keeps the untreated lattice, so a modified layer can be strained. Energies have no zero-point, thermal or spin–orbit terms, and none is a barrier. Against measurements, r²SCAN+rVV10 overbound atoms on metals by a mean 12% of their bonds (28% for halogens), where RPBE erred by 5%, and its shifts of levels were off by 38%. Both missed our marks."}, {"for": ["bare Ni(100), at 8.3 per nm²"], "about": "r²SCAN+rVV10, on the lowest structures that a search on learned potentials and DFT's relaxations found. A mean or a change counts from the starting surface. The cell keeps the untreated lattice, so a modified layer can be strained. Energies have no zero-point, thermal or spin–orbit terms, and none is a barrier. Against measurements, r²SCAN+rVV10 overbound atoms on metals by a mean 12% of their bonds (28% for halogens), where RPBE erred by 5%, and its shifts of levels were off by 38%. Both missed our marks."}], "members": [{"member": "bare Ag(100), at 6.0 per nm²", "note": "Back bonds broken in the cell: 26. Added atoms that lie beneath a neighbour: 2. Atoms other than H, N, O, S and halogens that lie over 1.2 Å from the starting places that they best match: 5 Ag (up to 5.0 Å; 3 lifted by over 1.5 Å, and at most 2.2). New bonds among the surface's own atoms: 6 Ag–Ag.", "r²SCAN+rVV10": -1.5, "RPBE": -0.88, "rev-vdW-DF2": -1.31}, {"member": "bare Al(100), at 6.3 per nm²", "note": "Back bonds broken in the cell: 8. Added atoms that lie beneath a neighbour: 0. New bonds among the surface's own atoms: 4 Al–Al.", "r²SCAN+rVV10": -2.7, "RPBE": -2.17, "rev-vdW-DF2": -2.63}, {"member": "bare Au(100), at 5.9 per nm²", "note": "Back bonds broken in the cell: 28. Added atoms that lie beneath a neighbour: 2. Atoms other than H, N, O, S and halogens that lie over 1.2 Å from the starting places that they best match: 8 Au (up to 4.4 Å; 4 lifted by over 1.5 Å, and at most 2.2). With so many moved, another matching of the atoms could give far fewer broken and new bonds. New bonds among the surface's own atoms: 6 Au–Au.", "r²SCAN+rVV10": -1.27, "RPBE": -0.8, "rev-vdW-DF2": -1.18}, {"member": "bare Cu(100), at 7.9 per nm²", "note": "The added atoms lie on the surface, and break none of its back bonds.", "r²SCAN+rVV10": -2.28, "RPBE": -1.42, "rev-vdW-DF2": -1.98}, {"member": "bare Ir(100), at 6.8 per nm²", "note": "The added atoms lie on the surface, and break none of its back bonds.", "r²SCAN+rVV10": -3.59, "RPBE": -2.78, "rev-vdW-DF2": -3.32}, {"member": "bare Ni(100), at 8.3 per nm²", "note": "The added atoms lie on the surface, and break none of its back bonds. Its own record lists a doubt.", "r²SCAN+rVV10": -3.3, "RPBE": -2.5, "rev-vdW-DF2": -3.14}, {"member": "bare Rh(100), at 7.0 per nm²", "note": "The added atoms lie on the surface, and break none of its back bonds. Its own record lists a doubt.", "r²SCAN+rVV10": -3.79, "RPBE": -2.91, "rev-vdW-DF2": -3.51}], "agreement": {"margin": 0.03, "all methods": {"on_each_member's_sign": {"agree": 7, "disagree": 0}, "on_each_pair's_order": {"agree": 21, "disagree": 0}}, "RPBE against r²SCAN+rVV10": {"on_each_member's_sign": {"agree": 7, "disagree": 0}, "on_each_pair's_order": {"agree": 21, "disagree": 0}, "mean_difference": 0.71, "mean_absolute_difference_as_percent_of_the_mean_size": 27.0, "mean_absolute_difference_in_changes_between_members_as_percent_of_their_mean_size": 16.3}, "rev-vdW-DF2 against r²SCAN+rVV10": {"on_each_member's_sign": {"agree": 7, "disagree": 0}, "on_each_pair's_order": {"agree": 21, "disagree": 0}, "mean_difference": 0.194, "mean_absolute_difference_as_percent_of_the_mean_size": 7.4, "mean_absolute_difference_in_changes_between_members_as_percent_of_their_mean_size": 9.2}}}, {"quantity": "the change of the work function, in eV", "methods_and_checks": [{"for": ["bare Ag(100), at 6.0 per nm²", "bare Al(100), at 6.3 per nm²", "bare Au(100), at 5.9 per nm²"], "about": "r²SCAN+rVV10, on the lowest structures that a search on learned potentials and DFT's relaxations found. A mean or a change counts from the starting surface. RPBE and rev-vdW-DF2 are single points on the r²SCAN+rVV10 structures and lattice, and of those only rev-vdW-DF2 has dispersion. The cell keeps the untreated lattice, so a modified layer can be strained. Energies have no zero-point, thermal or spin–orbit terms, and none is a barrier. Against measurements, r²SCAN+rVV10 overbound atoms on metals by a mean 12% of their bonds (28% for halogens), where RPBE erred by 5%, and its shifts of levels were off by 38%. Both missed our marks. A rebuilt layer's shift of levels depends on the structure that its search ended in, which all the methods share. In 76 such layers a second search moved it by a mean 22% (0.24 eV) in r²SCAN+rVV10, and by up to 2 eV, with a change of sign. It moved 78 plain overlayers' shifts by a mean 4%, and seven of those by 0.05 to 0.5 eV."}, {"for": ["bare Cu(100), at 7.9 per nm²", "bare Ir(100), at 6.8 per nm²", "bare Rh(100), at 7.0 per nm²"], "about": "r²SCAN+rVV10, on the lowest structures that a search on learned potentials and DFT's relaxations found. A mean or a change counts from the starting surface. RPBE and rev-vdW-DF2 are single points on the r²SCAN+rVV10 structures and lattice, and of those only rev-vdW-DF2 has dispersion. The cell keeps the untreated lattice, so a modified layer can be strained. Energies have no zero-point, thermal or spin–orbit terms, and none is a barrier. Against measurements, r²SCAN+rVV10 overbound atoms on metals by a mean 12% of their bonds (28% for halogens), where RPBE erred by 5%, and its shifts of levels were off by 38%. Both missed our marks."}, {"for": ["bare Ni(100), at 8.3 per nm²"], "about": "r²SCAN+rVV10, on the lowest structures that a search on learned potentials and DFT's relaxations found. A mean or a change counts from the starting surface. The cell keeps the untreated lattice, so a modified layer can be strained. Energies have no zero-point, thermal or spin–orbit terms, and none is a barrier. Against measurements, r²SCAN+rVV10 overbound atoms on metals by a mean 12% of their bonds (28% for halogens), where RPBE erred by 5%, and its shifts of levels were off by 38%. Both missed our marks."}], "members": [{"member": "bare Ag(100), at 6.0 per nm²", "r²SCAN+rVV10": 0.75, "RPBE": 0.72, "rev-vdW-DF2": 0.62}, {"member": "bare Al(100), at 6.3 per nm²", "r²SCAN+rVV10": 0.44, "RPBE": 0.43, "rev-vdW-DF2": 0.49}, {"member": "bare Au(100), at 5.9 per nm²", "r²SCAN+rVV10": 0.5, "RPBE": 0.47, "rev-vdW-DF2": 0.34}, {"member": "bare Cu(100), at 7.9 per nm²", "r²SCAN+rVV10": 1.24, "RPBE": 1.18, "rev-vdW-DF2": 1.05}, {"member": "bare Ir(100), at 6.8 per nm²", "r²SCAN+rVV10": -0.74, "RPBE": -0.67, "rev-vdW-DF2": -0.78}, {"member": "bare Ni(100), at 8.3 per nm²", "note": "Its own record lists a doubt.", "r²SCAN+rVV10": 0.27, "RPBE": 0.2, "rev-vdW-DF2": 0.07}, {"member": "bare Rh(100), at 7.0 per nm²", "note": "Its own record lists a doubt.", "r²SCAN+rVV10": 0.02, "RPBE": 0.02, "rev-vdW-DF2": -0.15}], "agreement": {"margin": 0.03, "RPBE against r²SCAN+rVV10": {"on_each_member's_sign": {"agree": 6, "disagree": 0, "too_close_to_tell": 1}, "on_each_pair's_order": {"agree": 21, "disagree": 0}, "mean_difference": -0.0186, "mean_absolute_difference_as_percent_of_the_mean_size": 6.8, "mean_absolute_difference_in_changes_between_members_as_percent_of_their_mean_size": 7.3}, "rev-vdW-DF2 against r²SCAN+rVV10": {"on_each_member's_sign": {"agree": 6, "disagree": 0, "too_close_to_tell": 1}, "on_each_pair's_order": {"agree": 20, "disagree": 1}, "mean_difference": -0.12, "mean_absolute_difference_as_percent_of_the_mean_size": 23.7, "mean_absolute_difference_in_changes_between_members_as_percent_of_their_mean_size": 14.3}}}]}